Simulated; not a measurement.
{"formula": "Ti8C3N2", "space_group": "C2/m", "property": "relaxed structure and formation energy", "method": {"name": "r²SCAN", "program": "dft", "known_error": "On alloys and other crystals with few anions or none in our tests, it missed measured formation enthalpies by 0.05 eV per atom and volumes by 1.5% on average. Its competing phases and elements may have used one too. Put on one zero, their energies agreed within 0.13 meV per atom in nine of ten, but about one magnetic run in fifty ended in another state."}, "notes": ["A learned potential took the relaxation's first steps, and DFT finished it. No distortion of lower symmetry was looked for, except any that an order of spins or orbitals brings, so the crystal may be unstable against one.", "The hull is built from a list of measured and predicted phases of these elements, in the same method. Most of those were relaxed by a learned potential and then loosely by DFT, which in a few left the potential's cell as it was.", "In our tests the cohesive energies of 22 transition metals missed by 0.4 eV per atom on average, and a compound carries its elements' errors in proportion.", "The states at the Fermi level are averaged over about 0.1 eV.", "A label such as Ti1 counts that element's sites, in the structure's order.", "The formation energy is relative to ω-Ti (lower in r²SCAN than its usual form), graphite and N₂ molecules.", "Our list of phases has no other structure of this formula, so none was compared."], "values": {"formation_energy_eV_per_atom": -1.176, "energy_above_hull_meV_per_atom": 17, "cohesive_energy_eV_per_atom": 6.55, "band_gap_eV": 0.0, "states_at_fermi_level_per_eV_per_atom": 0.44, "unenhanced_sommerfeld_coefficient_mJ_per_K2_per_mol_of_atoms": 1.04, "density_g_per_cm3": 4.74, "volume_Å3_per_atom": 12.03, "magnetic_order": "none", "dimensions_of_bonding": 3, "is_polar": false, "nearest_neighbours_Å": {"Ti–N": 2.07, "Ti–C": 2.08}, "neighbours": {"Ti1": "3 C (2 at 2.11 and 1 at 2.15 Å), 1 N at 2.13 Å and 12 Ti at 2.90 to 3.12 Å", "Ti2": "1 N at 2.07 Å, 2 C at 2.08 Å and 12 Ti at 2.87 to 3.23 Å", "Ti3": "2 N at 2.09 and 2.12 Å, 2 C at 2.09 and 2.13 Å and 12 Ti at 2.89 to 3.23 Å", "C1": "6 Ti (4 at 2.13 and 2 at 2.15 Å)", "C2": "6 Ti (2 at 2.08, 2 at 2.09 and 2 at 2.11 Å)", "N": "6 Ti at 2.07 to 2.13 Å"}, "lowest_mixture_of_other_formulas": [{"formula": "Ti3CN", "space_group": "C2/m", "share_of_atoms": 0.513, "formation_energy_eV_per_atom": -1.323, "structure_is_from": "our own calculations"}, {"formula": "Ti3C2", "space_group": "Fddd", "share_of_atoms": 0.256, "formation_energy_eV_per_atom": -0.903, "structure_is_from": "Alexandria"}, {"formula": "Ti6CN2", "space_group": "P4_2/mnm", "share_of_atoms": 0.231, "formation_energy_eV_per_atom": -1.229, "structure_is_from": "Alexandria"}], "energy_above_that_mixture_meV_per_atom": 17}, "structure": {"cell": {"a": 10.485, "b": 6.056, "c": 5.248, "beta": 110.13}, "sites": [["Ti", "4i", 0.1207, 0, 0.742], ["Ti", "4i", 0.375, 0, 0.2726], ["Ti", "8j", 0.125, 0.241, 0.2652], ["C", "2a", 0, 0, 0], ["C", "4h", 0, 0.2522, 0.5], ["N", "4i", 0.2515, 0, 0.5077]], "relaxed_in": "r²SCAN", "before_relaxation": {"source": "a calculated one from the Alexandria database", "space_group": "C2/m", "cell": {"a": 10.529, "b": 6.076, "c": 5.263, "beta": 110.2}, "sites": [["Ti", "4i", 0.1209, 0, 0.7428], ["Ti", "4i", 0.3746, 0, 0.2715], ["Ti", "8j", 0.1247, 0.241, 0.2651], ["C", "2a", 0, 0, 0], ["C", "4h", 0, 0.2521, 0.5], ["N", "4i", 0.2517, 0, 0.5085]]}}, "notes_on_the_results": {"notes": ["The relaxed crystal is itself among the listed phases, one from Alexandria.", "No lower state came from starting with parallel or opposed spins."]}, "run_times": {"relaxation_and_ground_state": ["The learned potential PET-MAD, first guess at the structure, which DFT may not use (13 atoms): 10 s on 4 vCPUs (AMD EPYC).", "r²SCAN single point, 2 runs (13 atoms): 13 s (216 k-points, light settings) and 16 s (64 k-points, spin-polarised) on 4 vCPUs (AMD EPYC).", "r²SCAN single point, 10 runs: from 8 s to 21 s (both of those: 13 atoms, 216 k-points, spin-polarised, light settings) on 16 vCPUs (AMD EPYC), summing to 2.2 min.", "r²SCAN relaxation (13 atoms, 216 k-points, 5 steps): 10 s on 16 vCPUs (AMD EPYC).", "r²SCAN single point with band energies (13 atoms, 288 k-points, bands at 397 k-points): 21 s on 16 vCPUs (AMD EPYC).", "Together these used 47 vCPU-minutes."]}}